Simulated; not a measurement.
{"property": "hyperfine couplings of a paramagnetic defect, as ESR and ENDOR would see them", "host": "zinc-blende InP", "formula": "InP", "defect": "O on a site of P next to Se on a site of P", "symbol": "O_P–Se_P", "charge": 1, "spin_S": "1/2", "method": "Every coupling is calculated by DFT, and not measured, in the plane-wave PAW program VASP 6.6.1 (a patched build), with the tensors as in Szász, Hornos, Marsman and Gali (Phys. Rev. B 88, 075202). Each is under its method's name: the screened hybrid HSE06; DD-PBE0, an unscreened hybrid with a share of 1/ε∞ = 0.103 of exact exchange (with ε∞ from r²SCAN in our DFT code); the meta-GGA r²SCAN; or the GGA PBEsol. With less exact exchange a trapped carrier tends to spread further. The cell has 216 sites, on r²SCAN's lattice from our DFT code, with one mean-value k-point, a cutoff of 400 eV and the PAW files In, O, P_GW and Se_GW. The starting structure and the spin came from an earlier search over sites, shapes and spins, in r²SCAN and HSE06 in our DFT code. HSE06 relaxed it at that spin, aiming at forces under 0.05 eV/Å. Each method was then made self-consistent at that one structure and spin, from HSE06's orbitals. To show the one k-point's error, which is probably smaller in the hybrids, PBEsol was also run on a 2×2×2 Monkhorst–Pack mesh. The contact term includes VASP's perturbative term for the core's polarisation at O, which VASP finds with a GGA's potential in every method. It leaves out the frozen core's polarisation at In, P and Se. No quadrupole coupling is given for In, as the field gradient there depends too much on the PAW file or on spin–orbit coupling. The calculation is scalar-relativistic, with no spin–orbit coupling, and so has no g shift and no orbital term. It has no vibrations either. Nuclear spins, moments and abundances are from EasySpin's table, after Stone (IAEA INDC(NDS)-0658 and 0650).", "lab_check": "For nuclei other than transition-metal guests' own, the method passed its check against 73 measured couplings of 45 centres: HSE06's median error in a coupling's size was 7%, with 65 within 30%. DD-PBE0's was 7%, r²SCAN's 10% and PBEsol's 19%. HSE06's median error in 16 measured quadrupole couplings' sizes was 8%, and 58 of 71 centres had the point group of their source's model. Signs weren't checked, and many of the measured values were read from abstracts or from others' tables. Another 8 measured centres have no finished calculation.", "known_error": "In tests in HSE06 on a few centres, the largest coupling of the atom with the most spin changed by up to 7% in a cell twice as large (5 centres, in SiC, AlN, Si₃N₄ and HfO₂), by up to 3% with a higher cutoff and finer grids (9 centres), and by under 1% when relaxed further (10). In the first two of those tests, weaker couplings changed by up to 11% and 6%. All of those were at the Γ point. For five more centres in smaller cells of InGaZnO₄, In₂O₃ and ZnO, three of them at a mean-value point, the higher cutoff and finer grids changed none by over 4%. In narrower gaps the spin reaches further, and the errors are larger: for Se⁺ in Si, in PBEsol, 512 sites on a mesh changed the nearest Si's coupling by about 20%, and a weaker one by over a factor of two. Each PAW file was tested on a few small radicals or free ions, against all-electron X2C in PySCF in the same functional, with the coupling's operator by our own code. Each isotope below has VASP's error in a for the worst test with s-like spin, and for the worst with pure p or d spin, whose a comes from polarisation alone, where there was such a test. Those errors are percentages of the all-electron HSE06 value, and a positive one lies on the side away from zero. With p or d spin, much of r²SCAN's and PBEsol's difference from HSE06 in a is this error in the core's treatment, so b and the atoms' spins compare the functionals more fairly. The field gradients weren't tested in that way. Quadrupole couplings of B, Zn, Ga, Ge and In may be somewhat off. Searching 61 defects again, with three times the random moves, found a lower state at 7 of their 183 stable charges (4%).", "definitions": "Couplings are for H = S·A·I, with the state's whole spin S, and include the sign of the isotope's magnetic moment. The isotropic part a is the contact term. The axial part b is half of the dipolar principal value of largest size, so an axial tensor has a + 2b along its axis and a − b across it. At g = 2, 28.0 MHz splits a line by 1 mT. Vzz is the electric field gradient's principal value of largest size, and η is |Vxx − Vyy|/|Vzz|. In the methods other than HSE06, b and Vzz are from the principal values whose axes lie nearest to HSE06's. An atom's spin is the net spin, in electrons, of all the space that is nearer to it than to any other atom, so a vacancy's is shared among its neighbours. The parts by angular momentum are those within its PAW sphere, which misses much of a diffuse orbital and can take in some of a neighbour's. Places are in Å from the defect's middle. They and the axes are in the Cartesian frame of the primitive cell below. A small v is a vacancy.", "notes": ["In the search this charge was never the lowest, at any Fermi level in the gap, so it would be seen only out of equilibrium, as after light or irradiation."], "structure_in_HSE06": {"in_words": "One O lies on a 4-fold site of P, with 4 In at 2.29 to 2.31 Å. One Se lies on a 4-fold site of P, with 4 In at 2.71 to 2.78 Å. Those two atoms are 4.20 Å apart.", "atoms_as_element_x_y_z_spin": ["O 1.49 -1.48 -0.02 0.10", "Se -1.48 1.48 0.02 0.02", "In 0.22 -0.22 1.40 0.14", "In 2.79 -0.11 -1.33 0.08", "In 0.11 -2.79 -1.33 0.08", "In 2.81 -2.81 1.35 0.07", "In 0.03 3.09 -1.56 0.00", "In -3.09 -0.03 -1.56 0.00", "In -3.09 3.09 1.56 0.01"]}, "spin_on_all_atoms_by_element": {"HSE06": {"In": 0.49, "O": 0.1, "P": 0.39, "Se": 0.02}, "DD-PBE0": {"In": 0.46, "O": 0.1, "P": 0.42, "Se": 0.02}, "r²SCAN": {"In": 0.46, "O": 0.1, "P": 0.43, "Se": 0.02}, "PBEsol": {"In": 0.44, "O": 0.1, "P": 0.44, "Se": 0.02}, "PBEsol on the mesh": {"In": 0.45, "O": 0.1, "P": 0.44, "Se": 0.02}}, "isotopes": {"¹⁷O": {"I": "5/2", "γ/2π_MHz/T": -5.774, "Q_barn": -0.0256, "natural_abundance_percent": 0.038, "tests_on_radicals": {"with s-like spin": {"all_electron_a_in_HSE06_MHz": -275, "VASP's_error_percent": {"HSE06": 3, "r²SCAN": 15, "PBEsol": 6}}, "with pure p spin": {"all_electron_a_in_HSE06_MHz": -58.8, "VASP's_error_percent": {"HSE06": 5, "r²SCAN": 69, "PBEsol": 19}}, "VASP's_error_in_b_in_HSE06_percent": 2}}, "⁷⁷Se": {"I": "1/2", "γ/2π_MHz/T": 8.157, "natural_abundance_percent": 7.63, "tests_on_radicals": {"with s-like spin": {"all_electron_a_in_HSE06_MHz": 1098, "VASP's_error_percent": {"HSE06": 2, "r²SCAN": -3, "PBEsol": 5}}, "with pure p spin": {"all_electron_a_in_HSE06_MHz": -26.3, "VASP's_error_percent": {"HSE06": 36, "r²SCAN": 220, "PBEsol": -86}}, "VASP's_error_in_b_in_HSE06_percent": 2}}, "¹¹⁵In": {"I": "9/2", "γ/2π_MHz/T": 9.386, "Q_barn": 0.77, "natural_abundance_percent": 95.71, "tests_on_radicals": {"with s-like spin": {"all_electron_a_in_HSE06_MHz": 3007, "VASP's_error_percent": {"HSE06": -1, "r²SCAN": 1, "PBEsol": 4}}, "with pure p spin": {"all_electron_a_in_HSE06_MHz": -489, "VASP's_error_percent": {"HSE06": 8, "r²SCAN": 53, "PBEsol": 2}}, "VASP's_error_in_b_in_HSE06_percent": 2}}, "³¹P": {"I": "1/2", "γ/2π_MHz/T": 17.251, "natural_abundance_percent": 100.0, "tests_on_radicals": {"with s-like spin": {"all_electron_a_in_HSE06_MHz": 1159, "VASP's_error_percent": {"HSE06": 2, "r²SCAN": -4, "PBEsol": 3}}, "with pure p spin": {"all_electron_a_in_HSE06_MHz": 131, "VASP's_error_percent": {"HSE06": 14, "r²SCAN": -21, "PBEsol": 31}}, "VASP's_error_in_b_in_HSE06_percent": -1}}}, "about_the_shells": "No symmetry was imposed on the runs. The approximate point group has those of the crystal's operations that keep the nearby atoms within 0.07 Å (0.2 Å in a flexible network, if its bonds match), and the main spins and their couplings within 15%, in HSE06 or on a mesh if one was run. Spins and tensors are averaged over it, since the supercell and its k-point often have less symmetry than the defect. Where they split like nuclei by more than that, the group found is too low. A shell is the nuclei of one element that lie about as far from the defect's middle and whose principal values match within about 5% of the largest, by symmetry or by chance. Its values are their mean, and its place, neighbours and axis are those of one of them. Only the defect's own atoms, those with the most spin and the most strongly coupled are given, and none that lies nearly as close to the defect's image in the next cell. The values are for one frozen structure, whose spin can be gathered on fewer atoms than ESR finds. A real centre that hops or tunnels between like distortions shows their average, and one on another of the host's sites may differ.", "approximate_point_group": "Cs", "shells": [{"nucleus": "¹⁷O", "count": 1, "role": "the defect's own", "place_Å": "1.49 -1.48 -0.02", "from_the_nearest_atom_with_the_most_spin_Å": 2.29, "neighbours": "4 In at 2.29 to 2.31 Å", "spin_on_each_atom": {"HSE06": 0.1, "DD-PBE0": 0.099, "r²SCAN": 0.096, "PBEsol": 0.098, "PBEsol on the mesh": 0.099}, "spin_in_its_sphere_in_HSE06": {"s": 0.036, "p": -0.024}, "isotropic_a_MHz": {"HSE06": -350, "DD-PBE0": -319, "r²SCAN": -316, "PBEsol": -286, "PBEsol on the mesh": -290}, "core's_part_of_a_in_HSE06_MHz": -12.1, "axial_b_MHz": {"HSE06": -0.99, "DD-PBE0": -1.0, "r²SCAN": -1.05, "PBEsol": -0.94, "PBEsol on the mesh": -0.85}, "principal_values_in_HSE06_MHz": [-352, -349, -349], "quadrupole_coupling_eQVzz/h_MHz": {"HSE06": -0.23, "DD-PBE0": -0.21, "r²SCAN": -0.2, "PBEsol": -0.18, "PBEsol on the mesh": -0.22}, "η_in_HSE06": 0.45}, {"nucleus": "⁷⁷Se", "count": 1, "role": "the defect's own", "place_Å": "-1.49 1.48 0.02", "from_the_nearest_atom_with_the_most_spin_Å": 2.78, "neighbours": "4 In at 2.71 to 2.78 Å", "spin_on_each_atom": {"HSE06": 0.023, "DD-PBE0": 0.023, "r²SCAN": 0.023, "PBEsol": 0.022, "PBEsol on the mesh": 0.021}, "spin_in_its_sphere_in_HSE06": {"s": 0.002, "p": 0.01, "d": 0.001}, "isotropic_a_MHz": {"HSE06": 70.4, "DD-PBE0": 59.4, "r²SCAN": 66.6, "PBEsol": 44.7, "PBEsol on the mesh": 55.9}, "axial_b_MHz": {"HSE06": 8.43, "DD-PBE0": 8.71, "r²SCAN": 8.72, "PBEsol": 8.5, "PBEsol on the mesh": 7.16}, "principal_values_in_HSE06_MHz": [87.2, 62.6, 61.3], "axis_of_b_in_HSE06": "-0.65 0.65 -0.39"}, {"nucleus": "¹¹⁵In", "count": 1, "role": "the one with the most spin in HSE06", "place_Å": "0.22 -0.22 1.40", "neighbours": "1 O at 2.29 Å, 2 P at 2.57 Å and 1 Se at 2.78 Å", "spin_on_each_atom": {"HSE06": 0.137, "DD-PBE0": 0.124, "r²SCAN": 0.126, "PBEsol": 0.111, "PBEsol on the mesh": 0.11}, "spin_in_its_sphere_in_HSE06": {"s": 0.067, "p": 0.046, "d": 0.001}, "isotropic_a_MHz": {"HSE06": 1805, "DD-PBE0": 1660, "r²SCAN": 1830, "PBEsol": 1449, "PBEsol on the mesh": 1390}, "axial_b_MHz": {"HSE06": 26.1, "DD-PBE0": 24.0, "r²SCAN": 23.9, "PBEsol": 21.5, "PBEsol on the mesh": 22.4}, "principal_values_in_HSE06_MHz": [1857, 1781, 1776], "axis_of_b_in_HSE06": "-0.46 0.46 0.76"}, {"nucleus": "¹¹⁵In", "count": 2, "place_Å": "0.11 -2.79 -1.33", "from_the_nearest_atom_with_the_most_spin_Å": 3.75, "neighbours": "1 O at 2.31 Å and 3 P at 2.57 to 2.59 Å", "spin_on_each_atom": {"HSE06": 0.081, "DD-PBE0": 0.075, "r²SCAN": 0.075, "PBEsol": 0.071, "PBEsol on the mesh": 0.069}, "spin_in_its_sphere_in_HSE06": {"s": 0.027, "p": 0.045, "d": -0.001}, "isotropic_a_MHz": {"HSE06": 679, "DD-PBE0": 652, "r²SCAN": 725, "PBEsol": 597, "PBEsol on the mesh": 565}, "axial_b_MHz": {"HSE06": 25.2, "DD-PBE0": 23.6, "r²SCAN": 23.5, "PBEsol": 21.8, "PBEsol on the mesh": 21.9}, "principal_values_in_HSE06_MHz": [729, 654, 654], "axis_of_b_in_HSE06": "0.58 0.57 0.59"}, {"nucleus": "¹¹⁵In", "count": 1, "place_Å": "2.81 -2.81 1.35", "from_the_nearest_atom_with_the_most_spin_Å": 3.66, "neighbours": "1 O at 2.31 Å and 3 P at 2.56 to 2.58 Å", "spin_on_each_atom": {"HSE06": 0.065, "DD-PBE0": 0.06, "r²SCAN": 0.059, "PBEsol": 0.055, "PBEsol on the mesh": 0.062}, "spin_in_its_sphere_in_HSE06": {"s": 0.018, "p": 0.042, "d": -0.001}, "isotropic_a_MHz": {"HSE06": 435, "DD-PBE0": 407, "r²SCAN": 462, "PBEsol": 351, "PBEsol on the mesh": 450}, "axial_b_MHz": {"HSE06": 24.0, "DD-PBE0": 22.3, "r²SCAN": 22.3, "PBEsol": 20.3, "PBEsol on the mesh": 21.8}, "principal_values_in_HSE06_MHz": [483, 412, 411], "axis_of_b_in_HSE06": "-0.58 0.58 -0.57"}, {"nucleus": "³¹P", "count": 2, "place_Å": "-1.48 -1.43 2.90", "from_the_nearest_atom_with_the_most_spin_Å": 2.57, "neighbours": "4 In at 2.56 to 2.58 Å", "spin_on_each_atom": {"HSE06": 0.043, "DD-PBE0": 0.042, "r²SCAN": 0.044, "PBEsol": 0.039, "PBEsol on the mesh": 0.04}, "spin_in_its_sphere_in_HSE06": {"s": 0.005, "p": 0.019, "d": 0.001}, "isotropic_a_MHz": {"HSE06": 102, "DD-PBE0": 92.2, "r²SCAN": 104, "PBEsol": 81.2, "PBEsol on the mesh": 70.0}, "axial_b_MHz": {"HSE06": 12.5, "DD-PBE0": 12.2, "r²SCAN": 12.4, "PBEsol": 11.1, "PBEsol on the mesh": 12.1}, "principal_values_in_HSE06_MHz": [127, 90.5, 88.9], "axis_of_b_in_HSE06": "-0.60 -0.46 0.65"}, {"nucleus": "¹¹⁵In", "count": 2, "place_Å": "-2.96 0.05 4.41", "from_the_nearest_atom_with_the_most_spin_Å": 4.39, "neighbours": "4 P at 2.55 to 2.58 Å", "spin_on_each_atom": {"HSE06": 0.012, "DD-PBE0": 0.011, "r²SCAN": 0.011, "PBEsol": 0.011, "PBEsol on the mesh": 0.01}, "spin_in_its_sphere_in_HSE06": {"s": 0.004, "p": 0.006, "d": 0.002}, "isotropic_a_MHz": {"HSE06": 105, "DD-PBE0": 104, "r²SCAN": 108, "PBEsol": 101}, "axial_b_MHz": {"HSE06": 4.3, "DD-PBE0": 4.08, "r²SCAN": 4.26, "PBEsol": 3.76, "PBEsol on the mesh": 3.47}, "principal_values_in_HSE06_MHz": [114, 102, 100], "axis_of_b_in_HSE06": "-0.44 0.83 0.34"}, {"nucleus": "¹¹⁵In", "count": 2, "place_Å": "5.82 2.97 -1.47", "from_the_nearest_atom_with_the_most_spin_Å": 7.06, "neighbours": "4 P at 2.55 to 2.58 Å", "spin_on_each_atom": {"HSE06": 0.008, "DD-PBE0": 0.008, "r²SCAN": 0.008, "PBEsol": 0.008, "PBEsol on the mesh": 0.007}, "spin_in_its_sphere_in_HSE06": {"s": 0.003, "p": 0.004, "d": 0.001}, "isotropic_a_MHz": {"PBEsol": 78.8, "PBEsol on the mesh": 57.7}, "axial_b_MHz": {"HSE06": 2.84, "DD-PBE0": 2.76, "r²SCAN": 2.9, "PBEsol": 2.63, "PBEsol on the mesh": 2.42}, "principal_values_in_HSE06_MHz": [82.2, 74.1, 73.3], "axis_of_b_in_HSE06": "-0.33 -0.46 0.83"}], "agreement_between_methods": {"about": "Each is against HSE06. The overlap is 1 − Σ|s − s′|/Σ(|s| + |s′|) over all atoms, and is 1 where their spins are the same. The counts and the mean are over the shells above that have a principal value of 5 MHz or more in HSE06, and the mean is of the changes' sizes, in the principal value whose axis lies nearest to that of HSE06's largest.", "DD-PBE0": {"overlap_of_the_atoms'_spins": 0.97, "shells_with_the_same_sign_of_a": "8 of 8", "same_strongest_shell": true, "mean_change_in_the_largest_principal_value_percent": 6}, "r²SCAN": {"overlap_of_the_atoms'_spins": 0.96, "shells_with_the_same_sign_of_a": "8 of 8", "same_strongest_shell": true, "mean_change_in_the_largest_principal_value_percent": 4}, "PBEsol": {"overlap_of_the_atoms'_spins": 0.93, "shells_with_the_same_sign_of_a": "8 of 8", "same_strongest_shell": true, "mean_change_in_the_largest_principal_value_percent": 15}}, "host_crystal": {"space_group": "F-43m", "primitive_cell_Å": ["2.9534 -2.9534 0.0000", "-2.9534 0.0000 -2.9533", "2.9534 2.9534 0.0000"], "supercell_matrix": [[-3, -6, -3], [-3, 0, 3], [-3, 0, -3]], "nearest_image_Å": 17.7}, "run_times": ["a rough start in PBEsol or PBEsol+U, an HSE06 relaxation, and the couplings in HSE06 and then in the three other methods, and in PBEsol on a mesh, in VASP (216 atoms): 14,842 s on 32 vCPUs (AMD EPYC)."]}